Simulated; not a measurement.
{"formula": "W2Cr3B4", "space_group": "P2_1/c", "property": "relaxed structure and formation energy", "method": {"name": "r²SCAN", "program": "dft", "known_error": "On magnetic metals in our tests, it missed measured formation enthalpies by 0.08 eV per atom and volumes by 2% on average. Its competing phases and elements may have used any of our builds. Put on one zero, their energies agreed within 0.13 meV per atom in nine of ten, but about one magnetic run in fifty ended in another state."}, "notes": ["A learned potential took the relaxation's first steps, and DFT finished it. No distortion of lower symmetry was looked for, except any that an order of spins or orbitals brings, so the crystal may be unstable against one.", "The values with spin–orbit coupling rest on a further run, with no atom moved and the spins started along c. All the others leave it out.", "The hull is built from a list of measured and predicted phases of these elements, in the same method. Most of those were relaxed by a learned potential and then loosely by DFT, which in a few left the potential's cell as it was.", "In our tests the cohesive energies of 22 transition metals missed by 0.4 eV per atom on average, and a compound carries its elements' errors in proportion.", "The states at the Fermi level are averaged over about 0.1 eV.", "A label such as Cr1 counts that element's sites, in the structure's order.", "The formation energy is relative to bcc W, antiferromagnetic bcc Cr and α-rhombohedral B.", "Our list of phases has no other structure of this formula, so none was compared.", "r²SCAN puts the magnetic metals Cr, Fe and Co too low in energy beside many of their compounds, so one that has been made can seem unstable, most of all where that element is among its competing phases. In our tests, the formation energies of CoSb, Co₂P, Zr₂Co, HfCo₂, FeGe, FeSi and Cr₃Si lay about 0.1 to 0.2 eV per atom above measured ones, but those of Pt's alloys with Cr or Fe (CrPt₃, FePt, FePt₃ and Fe₃Pt) lay about as far below."], "caution": "Some of these results are doubtful; see the notes after them.", "structure": {"cell": {"a": 5.651, "b": 5.68, "c": 5.581, "beta": 107.18}, "sites": [["W", "4e", 0.3044, 0.1706, 0.4168], ["Cr", "2a", 0, 0, 0], ["Cr", "4e", 0.2533, 0.6787, 0.2482], ["B", "4e", 0.0026, 0.1158, 0.6173], ["B", "4e", 0.424, 0.5345, 0.6192]], "relaxed_in": "r²SCAN", "before_relaxation": {"source": "a guess, made by putting other elements into another crystal's structure, and relaxing or resizing it with learned potentials", "space_group": "P2_1/c", "cell": {"a": 5.66, "b": 5.683, "c": 5.572, "beta": 107.3}, "sites": [["W", "4e", 0.3059, 0.1723, 0.4214], ["Cr", "2a", 0, 0, 0], ["Cr", "4e", 0.2497, 0.6794, 0.25], ["B", "4e", 0.0034, 0.1153, 0.6172], ["B", "4e", 0.4244, 0.5337, 0.6206]]}}, "values": {"formation_energy_eV_per_atom": -0.388, "energy_above_hull_meV_per_atom": 7, "cohesive_energy_eV_per_atom": 6.07, "band_gap_eV": 0.0, "states_at_fermi_level_per_eV_per_atom": 0.55, "unenhanced_sommerfeld_coefficient_mJ_per_K2_per_mol_of_atoms": 1.3, "density_g_per_cm3": 11.0, "volume_Å3_per_atom": 9.51, "magnetic_order": "antiferromagnetic", "kind_of_order_is_decided_in_this_method": true, "net_moment_μB_per_formula_unit": 0.0, "formation_energy_with_spin_orbit_eV_per_atom": -0.378, "band_gap_with_spin_orbit_eV": 0.0, "states_at_fermi_level_with_spin_orbit_per_eV_per_atom": 0.55, "dimensions_of_bonding": 3, "is_polar": false, "nearest_neighbours_Å": {"B–B": 1.83, "Cr–B": 2.12, "W–B": 2.29}, "neighbours": {"W": "7 B (6 at 2.29 to 2.36 and 1 at 2.70 Å), 8 Cr at 2.64 to 3.02 Å and 3 W (1 at 2.88 and 2 at 2.93 Å)", "Cr1": "6 B (2 at 2.24, 2 at 2.28 and 2 at 2.30 Å), 4 Cr (2 at 2.48 and 2 at 2.50 Å) and 4 W (2 at 2.64 and 2 at 2.67 Å) [CrB₆ octahedron, angles 85 to 95°]", "Cr2": "6 B at 2.12 to 2.17 Å, 4 Cr (1 at 2.48, 1 at 2.50 and 2 at 2.91 Å) and 6 W at 2.78 to 3.02 Å", "B1": "1 B at 1.85 Å, 5 Cr at 2.15 to 2.28 Å and 3 W (1 at 2.32 and 2 at 2.34 Å)", "B2": "1 B at 1.83 Å, 4 Cr at 2.12 to 2.30 Å and 4 W (3 at 2.29 to 2.36 and 1 at 2.70 Å)"}, "lowest_mixture_of_other_formulas": [{"formula": "W2CrB2", "space_group": "P4/mbm", "share_of_atoms": 0.556, "formation_energy_eV_per_atom": -0.371, "structure_is_by_analogy": true}, {"formula": "CrB", "space_group": "I4_1/amd", "share_of_atoms": 0.444, "formation_energy_eV_per_atom": -0.424, "structure_is_from": "the Materials Project"}], "energy_above_that_mixture_meV_per_atom": 7}, "notes_on_the_results": {"notes": ["The relaxed crystal is itself among the listed phases, one built by analogy with a form of Ta₂Cr₃B₄.", "DFT often gives a metal weak moments that the real one lacks, so this one's may not be real."]}, "run_times": {"relaxation_and_ground_state": ["The learned potential PET-OMat, first guess at the structure, which DFT may not use (18 atoms): 11 s on 4 vCPUs (AMD EPYC).", "r²SCAN single point (18 atoms, 48 k-points, spin-polarised): 22 s on 4 vCPUs (AMD EPYC).", "r²SCAN single point, 30 runs: from 8 s (18 atoms, 280 k-points, light settings) to 2.2 min (36 atoms, 270 k-points, spin-polarised) on 16 vCPUs, summing to 23 min.", "r²SCAN relaxation, 5 runs: from 15 s (18 atoms, 240 k-points, 5 steps) to 55 s (36 atoms, 120 k-points, spin-polarised, 4 steps) on 16 vCPUs (AMD EPYC), summing to 3.1 min.", "r²SCAN single point with band energies (36 atoms, 270 k-points, bands at 203 k-points, spin-polarised): 2.7 min on 16 vCPUs (AMD EPYC).", "r²SCAN single point with density of states (36 atoms, 75 k-points, 600-point k-mesh for the density of states, spin-polarised): 82 s on 16 vCPUs (AMD EPYC).", "r²SCAN+SOC single point with density of states (36 atoms, 75 k-points, 600-point k-mesh for the density of states): 4.5 min on 16 vCPUs (AMD EPYC).", "Together these used 9.2 vCPU-hours."]}}